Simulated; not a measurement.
{"formula": "Dy(H2PO2)3", "space_group": "C2/m", "property": "infrared spectrum", "method": {"name": "r²SCAN+rVV10, from the harmonic vibrations at Γ and the Born charges, with the response to a field in r²SCAN", "program": "our DFT code", "known_error": "In our tests of r²SCAN on 200 measured infrared and Raman lines of 41 crystals, half of the frequencies were within 1.6% and nine in ten within 7%, soft ones worst, but no intensity was compared with a measurement; none of those tests used our PAW files with 4f in the core."}, "notes": ["By symmetry, the optical modes are 27Ag + 18Bg, seen in Raman spectra alone; and 19Au + 29Bu, seen in infrared spectra alone.", "Only a few kinds of bond are examined in naming a mode's motion, so it may also stretch others.", "The lines are at their harmonic, transverse frequencies, and a negative one is imaginary. Stability away from Γ wasn't calculated. Intensities are areas, averaged over directions and for a mole of the formula as it's written. A relative one has the largest as 100, and is null where symmetry forbids the line. Brackets give the direction of the field that is absorbed. Only the main shares of the kinetic energy are given.", "The remaining notes are on the crystal's structure and ground state.", "Dy is calculated as trivalent, with its 4f electrons held in the core, so their moment and levels are left out. Its PAW file is pslibrary's, regenerated with an added f projector that was set by agreement with VASP.", "The gap in r²SCAN+rVV10 is usually too narrow, but the 4f levels that are left out, above all Pr's and Tb's, can really lie inside a wide gap, and make the real one narrower still."], "caution": "Some of these results are doubtful; see the notes after them.", "values": {"infrared_active_lines": 48, "strongest_line_cm-1": null, "as_calculated_for_the_unstable_structure": {"strongest_line_cm-1": 1143, "its_intensity_km_per_mol": 1295, "total_intensity_km_per_mol": 7090, "highest_polar_longitudinal_frequency_cm-1": 2476, "lines": [{"frequency_cm-1": -85, "symmetry": "Bg", "relative_intensity": null, "raman_active": true, "kinetic_energy": "O 58%, H 26%, P 16%", "motion": "turns H₂PO₂ groups"}, {"frequency_cm-1": -76, "symmetry": "Au (∥ b)", "relative_intensity": 3, "raman_active": false, "kinetic_energy": "P 36%, O 34%, H 28%", "motion": "turns H₂PO₂ groups"}, {"frequency_cm-1": -31, "symmetry": "Bg", "relative_intensity": null, "raman_active": true, "kinetic_energy": "O 94%", "motion": "turns H₂PO₂ groups"}, {"frequency_cm-1": 38, "symmetry": "Bu (⊥ b)", "relative_intensity": 0, "raman_active": false, "kinetic_energy": "Dy 56%, O 29%"}, {"frequency_cm-1": 50, "symmetry": "Au (∥ b)", "relative_intensity": 0, "raman_active": false, "kinetic_energy": "Dy 55%, O 31%"}, {"frequency_cm-1": 53, "symmetry": "Ag", "relative_intensity": null, "raman_active": true, "kinetic_energy": "O 58%, P 37%", "motion": "shifts H₂PO₂ groups"}, {"frequency_cm-1": 53, "symmetry": "Bg", "relative_intensity": null, "raman_active": true, "kinetic_energy": "O 90%", "motion": "turns H₂PO₂ groups"}, {"frequency_cm-1": 57, "symmetry": "Bu (⊥ b)", "relative_intensity": 0, "raman_active": false, "kinetic_energy": "Dy 50%, P 26%, O 22%"}, {"frequency_cm-1": 73, "symmetry": "Bg", "relative_intensity": null, "raman_active": true, "kinetic_energy": "O 88%"}, {"frequency_cm-1": 78, "symmetry": "Au (∥ b)", "relative_intensity": 1, "raman_active": false, "kinetic_energy": "O 58%, P 35%", "motion": "shifts H₂PO₂ groups"}, {"frequency_cm-1": 94, "symmetry": "Bu (⊥ b)", "relative_intensity": 2, "raman_active": false, "kinetic_energy": "O 51%, P 40%", "motion": "shifts H₂PO₂ groups"}, {"frequency_cm-1": 99, "symmetry": "Ag", "relative_intensity": null, "raman_active": true, "kinetic_energy": "P 51%, O 45%", "motion": "shifts H₂PO₂ groups"}, {"frequency_cm-1": 99, "symmetry": "Au (∥ b)", "relative_intensity": 0, "raman_active": false, "kinetic_energy": "O 82%", "motion": "turns H₂PO₂ groups"}, {"frequency_cm-1": 107, "symmetry": "Bg", "relative_intensity": null, "raman_active": true, "kinetic_energy": "P 60%, O 31%", "motion": "shifts H₂PO₂ groups"}, {"frequency_cm-1": 109, "symmetry": "Bu (⊥ b)", "relative_intensity": 0, "raman_active": false, "kinetic_energy": "P 52%, O 23%, Dy 16%", "motion": "shifts H₂PO₂ groups"}, {"frequency_cm-1": 120, "symmetry": "Au (∥ b)", "relative_intensity": 0, "raman_active": false, "kinetic_energy": "O 89%", "motion": "turns H₂PO₂ groups"}, {"frequency_cm-1": 129, "symmetry": "Ag", "relative_intensity": null, "raman_active": true, "kinetic_energy": "P 52%, O 29%, H 19%"}, {"frequency_cm-1": 130, "symmetry": "Bu (⊥ b)", "relative_intensity": 0, "raman_active": false, "kinetic_energy": "P 53%, O 20%"}, {"frequency_cm-1": 134, "symmetry": "Ag", "relative_intensity": null, "raman_active": true, "kinetic_energy": "P 58%, O 27%, H 15%", "motion": "shifts H₂PO₂ groups"}, {"frequency_cm-1": 146, "symmetry": "Au (∥ b)", "relative_intensity": 4, "raman_active": false, "kinetic_energy": "O 86%", "motion": "turns H₂PO₂ groups"}, {"frequency_cm-1": 154, "symmetry": "Bu (⊥ b)", "relative_intensity": 4, "raman_active": false, "kinetic_energy": "O 40%, Dy 26%, H 17%", "motion": "turns H₂PO₂ groups"}, {"frequency_cm-1": 162, "symmetry": "Au (∥ b)", "relative_intensity": 5, "raman_active": false, "kinetic_energy": "O 68%, Dy 21%", "motion": "turns H₂PO₂ groups"}, {"frequency_cm-1": 170, "symmetry": "Ag", "relative_intensity": null, "raman_active": true, "kinetic_energy": "P 54%, O 30%, H 16%", "motion": "shifts H₂PO₂ groups"}, {"frequency_cm-1": 175, "symmetry": "Bg", "relative_intensity": null, "raman_active": true, "kinetic_energy": "O 84%", "motion": "turns H₂PO₂ groups"}, {"frequency_cm-1": 178, "symmetry": "Bg", "relative_intensity": null, "raman_active": true, "kinetic_energy": "O 81%", "motion": "turns H₂PO₂ groups"}, {"frequency_cm-1": 178, "symmetry": "Au (∥ b)", "relative_intensity": 3, "raman_active": false, "kinetic_energy": "O 75%", "motion": "turns H₂PO₂ groups"}, {"frequency_cm-1": 191, "symmetry": "Bu (⊥ b)", "relative_intensity": 2, "raman_active": false, "kinetic_energy": "O 33%, P 32%, H 17%"}, {"frequency_cm-1": 223, "symmetry": "Bu (⊥ b)", "relative_intensity": 14, "raman_active": false, "kinetic_energy": "O 40%, Dy 37%, P 21%"}, {"frequency_cm-1": 226, "symmetry": "Ag", "relative_intensity": null, "raman_active": true, "kinetic_energy": "O 58%, P 38%", "motion": "shifts H₂PO₂ groups"}, {"frequency_cm-1": 243, "symmetry": "Bu (⊥ b)", "relative_intensity": 17, "raman_active": false, "kinetic_energy": "O 62%, Dy 23%"}, {"frequency_cm-1": 253, "symmetry": "Ag", "relative_intensity": null, "raman_active": true, "kinetic_energy": "O 71%, P 18%", "motion": "shifts H₂PO₂ groups"}, {"frequency_cm-1": 256, "symmetry": "Bu (⊥ b)", "relative_intensity": 4, "raman_active": false, "kinetic_energy": "O 48%, Dy 35%"}, {"frequency_cm-1": 268, "symmetry": "Bg", "relative_intensity": null, "raman_active": true, "kinetic_energy": "O 61%, P 32%"}, {"frequency_cm-1": 272, "symmetry": "Ag", "relative_intensity": null, "raman_active": true, "kinetic_energy": "O 70%, P 16%"}, {"frequency_cm-1": 272, "symmetry": "Au (∥ b)", "relative_intensity": 9, "raman_active": false, "kinetic_energy": "O 51%, P 22%, Dy 20%", "motion": "stretches Dy–O"}, {"frequency_cm-1": 280, "symmetry": "Au (∥ b)", "relative_intensity": 3, "raman_active": false, "kinetic_energy": "O 51%, P 23%, Dy 19%", "motion": "stretches Dy–O"}, {"frequency_cm-1": 280, "symmetry": "Bg", "relative_intensity": null, "raman_active": true, "kinetic_energy": "O 61%, P 33%"}, {"frequency_cm-1": 289, "symmetry": "Bu (⊥ b)", "relative_intensity": 4, "raman_active": false, "kinetic_energy": "O 51%, Dy 24%, P 20%", "motion": "stretches Dy–O"}, {"frequency_cm-1": 305, "symmetry": "Ag", "relative_intensity": null, "raman_active": true, "kinetic_energy": "O 65%, P 29%", "motion": "turns H₂PO₂ groups"}, {"frequency_cm-1": 443, "symmetry": "Bu (⊥ b)", "relative_intensity": 9, "raman_active": false, "kinetic_energy": "O 63%, P 33%", "motion": "bends H₂PO₂ groups"}, {"frequency_cm-1": 451, "symmetry": "Bu (⊥ b)", "relative_intensity": 4, "raman_active": false, "kinetic_energy": "O 67%, P 29%", "motion": "bends H₂PO₂ groups"}, {"frequency_cm-1": 456, "symmetry": "Ag", "relative_intensity": null, "raman_active": true, "kinetic_energy": "O 68%, P 30%", "motion": "bends H₂PO₂ groups"}, {"frequency_cm-1": 464, "symmetry": "Ag", "relative_intensity": null, "raman_active": true, "kinetic_energy": "O 68%, P 30%", "motion": "bends H₂PO₂ groups"}, {"frequency_cm-1": 487, "symmetry": "Bu (⊥ b)", "relative_intensity": 9, "raman_active": false, "kinetic_energy": "O 72%, P 24%", "motion": "bends H₂PO₂ groups"}, {"frequency_cm-1": 492, "symmetry": "Ag", "relative_intensity": null, "raman_active": true, "kinetic_energy": "O 76%, P 21%", "motion": "bends H₂PO₂ groups"}, {"frequency_cm-1": 797, "symmetry": "Au (∥ b)", "relative_intensity": 9, "raman_active": false, "kinetic_energy": "H 66%, P 22%", "motion": "bends H₂PO₂ groups"}, {"frequency_cm-1": 804, "symmetry": "Bg", "relative_intensity": null, "raman_active": true, "kinetic_energy": "H 65%, P 22%", "motion": "bends H₂PO₂ groups"}, {"frequency_cm-1": 804, "symmetry": "Ag", "relative_intensity": null, "raman_active": true, "kinetic_energy": "H 67%, P 20%", "motion": "bends H₂PO₂ groups"}, {"frequency_cm-1": 808, "symmetry": "Bu (⊥ b)", "relative_intensity": 10, "raman_active": false, "kinetic_energy": "H 68%, P 20%", "motion": "bends H₂PO₂ groups"}, {"frequency_cm-1": 813, "symmetry": "Bu (⊥ b)", "relative_intensity": 13, "raman_active": false, "kinetic_energy": "H 66%, P 21%", "motion": "bends H₂PO₂ groups"}, {"frequency_cm-1": 824, "symmetry": "Ag", "relative_intensity": null, "raman_active": true, "kinetic_energy": "H 65%, P 21%", "motion": "bends H₂PO₂ groups"}, {"frequency_cm-1": 914, "symmetry": "Bg", "relative_intensity": null, "raman_active": true, "kinetic_energy": "H 96%", "motion": "bends H₂PO₂ groups"}, {"frequency_cm-1": 914, "symmetry": "Au (∥ b)", "relative_intensity": 0, "raman_active": false, "kinetic_energy": "H 96%", "motion": "bends H₂PO₂ groups"}, {"frequency_cm-1": 919, "symmetry": "Bg", "relative_intensity": null, "raman_active": true, "kinetic_energy": "H 95%", "motion": "bends H₂PO₂ groups"}, {"frequency_cm-1": 921, "symmetry": "Au (∥ b)", "relative_intensity": 0, "raman_active": false, "kinetic_energy": "H 96%", "motion": "bends H₂PO₂ groups"}, {"frequency_cm-1": 941, "symmetry": "Au (∥ b)", "relative_intensity": 0, "raman_active": false, "kinetic_energy": "H 96%", "motion": "bends H₂PO₂ groups"}, {"frequency_cm-1": 941, "symmetry": "Bg", "relative_intensity": null, "raman_active": true, "kinetic_energy": "H 96%", "motion": "bends H₂PO₂ groups"}, {"frequency_cm-1": 1057, "symmetry": "Ag", "relative_intensity": null, "raman_active": true, "kinetic_energy": "O 52%, H 29%, P 20%", "motion": "stretches P–O symmetrically"}, {"frequency_cm-1": 1065, "symmetry": "Bu (⊥ b)", "relative_intensity": 14, "raman_active": false, "kinetic_energy": "O 79%, P 19%", "motion": "stretches P–O symmetrically"}, {"frequency_cm-1": 1068, "symmetry": "Bg", "relative_intensity": null, "raman_active": true, "kinetic_energy": "H 87%", "motion": "bends H₂PO₂ groups"}, {"frequency_cm-1": 1071, "symmetry": "Au (∥ b)", "relative_intensity": 12, "raman_active": false, "kinetic_energy": "H 87%", "motion": "bends H₂PO₂ groups"}, {"frequency_cm-1": 1076, "symmetry": "Bu (⊥ b)", "relative_intensity": 28, "raman_active": false, "kinetic_energy": "O 79%, P 19%", "motion": "stretches P–O symmetrically"}, {"frequency_cm-1": 1076, "symmetry": "Bu (⊥ b)", "relative_intensity": 41, "raman_active": false, "kinetic_energy": "O 78%, P 18%", "motion": "stretches P–O symmetrically"}, {"frequency_cm-1": 1077, "symmetry": "Ag", "relative_intensity": null, "raman_active": true, "kinetic_energy": "O 62%, H 20%, P 18%", "motion": "stretches P–O symmetrically"}, {"frequency_cm-1": 1078, "symmetry": "Bg", "relative_intensity": null, "raman_active": true, "kinetic_energy": "H 85%", "motion": "bends H₂PO₂ groups"}, {"frequency_cm-1": 1087, "symmetry": "Au (∥ b)", "relative_intensity": 25, "raman_active": false, "kinetic_energy": "H 86%", "motion": "bends H₂PO₂ groups"}, {"frequency_cm-1": 1101, "symmetry": "Ag", "relative_intensity": null, "raman_active": true, "kinetic_energy": "O 79%", "motion": "stretches P–O symmetrically"}, {"frequency_cm-1": 1102, "symmetry": "Bu (⊥ b)", "relative_intensity": 14, "raman_active": false, "kinetic_energy": "H 86%", "motion": "bends H₂PO₂ groups"}, {"frequency_cm-1": 1105, "symmetry": "Ag", "relative_intensity": null, "raman_active": true, "kinetic_energy": "H 47%, O 47%"}, {"frequency_cm-1": 1135, "symmetry": "Ag", "relative_intensity": null, "raman_active": true, "kinetic_energy": "H 94%", "motion": "bends H₂PO₂ groups"}, {"frequency_cm-1": 1138, "symmetry": "Bu (⊥ b)", "relative_intensity": 13, "raman_active": false, "kinetic_energy": "H 87%", "motion": "bends H₂PO₂ groups"}, {"frequency_cm-1": 1142, "symmetry": "Bu (⊥ b)", "relative_intensity": 10, "raman_active": false, "kinetic_energy": "H 95%", "motion": "bends H₂PO₂ groups"}, {"frequency_cm-1": 1143, "symmetry": "Au (∥ b)", "relative_intensity": 100, "raman_active": false, "kinetic_energy": "O 60%, P 34%", "motion": "stretches P–O antisymmetrically"}, {"frequency_cm-1": 1144, "symmetry": "Ag", "relative_intensity": null, "raman_active": true, "kinetic_energy": "H 89%", "motion": "bends H₂PO₂ groups"}, {"frequency_cm-1": 1149, "symmetry": "Bg", "relative_intensity": null, "raman_active": true, "kinetic_energy": "O 61%, P 32%", "motion": "stretches P–O antisymmetrically"}, {"frequency_cm-1": 1149, "symmetry": "Bu (⊥ b)", "relative_intensity": 57, "raman_active": false, "kinetic_energy": "O 47%, P 31%, H 22%", "motion": "stretches P–O antisymmetrically"}, {"frequency_cm-1": 1149, "symmetry": "Au (∥ b)", "relative_intensity": 48, "raman_active": false, "kinetic_energy": "O 60%, P 36%", "motion": "stretches P–O antisymmetrically"}, {"frequency_cm-1": 1155, "symmetry": "Bg", "relative_intensity": null, "raman_active": true, "kinetic_energy": "O 61%, P 34%", "motion": "stretches P–O antisymmetrically"}, {"frequency_cm-1": 1167, "symmetry": "Ag", "relative_intensity": null, "raman_active": true, "kinetic_energy": "H 89%", "motion": "bends H₂PO₂ groups"}, {"frequency_cm-1": 1172, "symmetry": "Bu (⊥ b)", "relative_intensity": 13, "raman_active": false, "kinetic_energy": "H 84%", "motion": "bends H₂PO₂ groups"}, {"frequency_cm-1": 1208, "symmetry": "Ag", "relative_intensity": null, "raman_active": true, "kinetic_energy": "O 56%, P 35%", "motion": "stretches P–O antisymmetrically"}, {"frequency_cm-1": 2396, "symmetry": "Bu (⊥ b)", "relative_intensity": 13, "raman_active": false, "kinetic_energy": "H 97%", "motion": "stretches P–H"}, {"frequency_cm-1": 2396, "symmetry": "Ag", "relative_intensity": null, "raman_active": true, "kinetic_energy": "H 97%", "motion": "stretches P–H"}, {"frequency_cm-1": 2428, "symmetry": "Bu (⊥ b)", "relative_intensity": 11, "raman_active": false, "kinetic_energy": "H 97%", "motion": "stretches P–H"}, {"frequency_cm-1": 2429, "symmetry": "Ag", "relative_intensity": null, "raman_active": true, "kinetic_energy": "H 97%", "motion": "stretches P–H"}, {"frequency_cm-1": 2462, "symmetry": "Bu (⊥ b)", "relative_intensity": 6, "raman_active": false, "kinetic_energy": "H 98%", "motion": "stretches P–H symmetrically"}, {"frequency_cm-1": 2466, "symmetry": "Ag", "relative_intensity": null, "raman_active": true, "kinetic_energy": "H 98%", "motion": "stretches P–H symmetrically"}, {"frequency_cm-1": 2466, "symmetry": "Bu (⊥ b)", "relative_intensity": 3, "raman_active": false, "kinetic_energy": "H 97%", "motion": "stretches P–H"}, {"frequency_cm-1": 2468, "symmetry": "Ag", "relative_intensity": null, "raman_active": true, "kinetic_energy": "H 97%", "motion": "stretches P–H"}, {"frequency_cm-1": 2472, "symmetry": "Bu (⊥ b)", "relative_intensity": 6, "raman_active": false, "kinetic_energy": "H 97%", "motion": "stretches P–H"}, {"frequency_cm-1": 2473, "symmetry": "Ag", "relative_intensity": null, "raman_active": true, "kinetic_energy": "H 97%", "motion": "stretches P–H"}, {"frequency_cm-1": 2475, "symmetry": "Au (∥ b)", "relative_intensity": 4, "raman_active": false, "kinetic_energy": "H 96%", "motion": "stretches P–H antisymmetrically"}, {"frequency_cm-1": 2477, "symmetry": "Bg", "relative_intensity": null, "raman_active": true, "kinetic_energy": "H 96%", "motion": "stretches P–H antisymmetrically"}]}}, "structure": {"cell": {"a": 13.755, "b": 5.733, "c": 11.86, "beta": 121.88}, "sites": [["Dy", "2a", 0, 0, 0], ["Dy", "2c", 0, 0, 0.5], ["H", "4i", 0.2029, 0, 0.3887], ["H", "4i", 0.2829, 0, 0.2664], ["H", "4i", 0.3238, 0, 0.6464], ["H", "4i", 0.5152, 0, 0.7668], ["H", "8j", 0.2384, 0.1941, 0.8739], ["P", "4i", 0.1694, 0, 0.8566], ["P", "4i", 0.3093, 0, 0.3985], ["P", "4i", 0.4178, 0, 0.7779], ["O", "4i", 0.0657, 0, 0.7168], ["O", "4i", 0.1459, 0, 0.9679], ["O", "8j", 0.0847, 0.2762, 0.1562], ["O", "8j", 0.1287, 0.2755, 0.5353]], "relaxed_in": "r²SCAN+rVV10", "starting_structure": "a calculated one from the Materials Project"}, "ground_state": {"method": "r²SCAN+rVV10", "program": "our DFT code", "energy_above_hull_meV_per_atom": 75, "magnetic_order_without_4f_moments": "none"}, "notes_on_the_results": {"notes": ["No line or strength counts as a value, since the structure is unstable.", "The Born charges, as means over directions and each element's atoms, are 4.17 for Dy, −0.21 for H, 2.43 for P and −1.71 for O. A line's dipole needn't follow from the mean Born charges, since their principal values run from 1.54 to 3.42 for P and from −3.02 to −0.95 for O.", "An imaginary frequency means that in r²SCAN+rVV10 the crystal would distort along that vibration. Moving the atoms along the vibration at 85i cm⁻¹ would lower the space group to P-1."]}, "run_times": {"this_property": ["Our DFT code, r²SCAN+rVV10 finite-difference Γ-point phonons with their ground state (32 atoms, 24 k-points): 40 min on 16 vCPUs (AMD EPYC).", "Our DFT code, r²SCAN DFPT permittivity and Born charges with their ground state (32 atoms, 24 k-points): 1.7 min on 16 vCPUs (AMD EPYC).", "Together these used 11 vCPU-hours."]}}